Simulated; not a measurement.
{"formula": "Ba4MgSi2N6", "space_group": "Fddd", "property": "point defect", "of": {"defect": "Mg vacancy"}, "method": {"name": "DD-RSH-CAM supercell at one k-point, with the atoms held where r²SCAN left them after a search in PBEsol, and corrected for its size", "program": "VASP 6.6.1, with our DFT code for the band gap and the permittivities, and pydefect 0.10.1 for the correction", "known_error": "This sort of defect wasn't checked systematically, but donors' levels deeper than 0.1 eV were 0.4 eV from measured ones on average, and anion vacancies' 0.2 eV."}, "notes": ["Charges from +4 to −2 were calculated, in a supercell of 78 atoms whose images lie 11.4 Å apart. There, at one mean-value k-point, away from Γ, VASP relaxed 27 defect structures with PBEsol, and then, with r²SCAN, the best at each charge that the defect held. A relaxation stops, often at its first step in the second functional, once it is predicted to gain under 4 meV more in the first or 8 meV in the second, and that gain is counted. One that runs out of steps may have up to 50 meV left. The size correction (after Kumagai and Oba) uses a static permittivity of 19 to 26 by axis.", "At a charge of 0 or above, the vacancy's holes can bond the anions around it in many ways. So further starting structures brought those anions together, or moved one towards the empty site. The most promising new structures, if any, were also relaxed in r²SCAN, and count where it finds them clearly lower. A still lower one isn't ruled out.", "Each charge's spin was chosen at a k-point that splits degenerate levels, and in PBEsol unless another came close there, so a higher one may be the true one. Only the nearest neighbours are listed, so longer bonds may be left out.", "The remaining notes are on the crystal's structure and ground state.", "The gap in r²SCAN is typically 20 to 30% too narrow, by our tests."], "caution": "Some of these results are doubtful; see the notes after them.", "structure": {"origin_choice": 2, "cell": {"a": 7.89, "b": 11.363, "c": 20.414}, "sites": [["Ba", "16g", 0.125, 0.125, 0.2938], ["Ba", "16g", 0.125, 0.125, 0.4749], ["Mg", "8a", 0.125, 0.125, 0.125], ["Si", "16e", 0.4671, 0.125, 0.125], ["N", "16f", 0.125, 0.5099, 0.125], ["N", "32h", 0.0855, 0.3705, 0.4431]], "relaxed_in": "r²SCAN", "starting_structure": "a calculated one from the Materials Project"}, "values": {"host_band_gap_eV": 3.05, "stable_charges": null, "transition_levels": [{"charges": "+3/0", "above_valence_band_eV": null, "below_conduction_band_eV": null}, {"charges": "0/-1", "above_valence_band_eV": 1.19, "below_conduction_band_eV": 1.86}, {"charges": "-1/-2", "above_valence_band_eV": 1.37, "below_conduction_band_eV": 1.68}]}, "ground_state": {"method": "r²SCAN", "program": "our DFT code", "energy_above_hull_meV_per_atom": 0, "magnetic_order": "none"}, "notes_on_the_results": {"notes": ["VASP then ran DD-RSH-CAM on eight of the defect's structures and on the perfect cell, with the atoms held. Those are the states that were stable in r²SCAN or might become so, and the hybrid hasn't tested any other charge. The valence-band top is the perfect cell's highest level, moved by r²SCAN's step from its k-point to the true top, and the gap of 3.1 eV is DD-RSH-CAM's by our DFT code. DD-RSH-CAM's share of exact exchange falls from 100% at short range to 18% at long range, which is the inverse of the crystal's electronic permittivity, and is half way between at 0.4 Å.", "The study in r²SCAN has these doubts. The closed shell at a charge of +2 came out unstable beside a stable open one, from whose structure it wasn't started. So a lower form or spin of it may have been missed, and its energy and levels aren't settled. With the Fermi level at the valence-band top, Si on Mg's site and a distant vacancy of Si together cost 1.2 eV less, so there this vacancy may turn into such a pair. The hybrid ran only on its structures, so a level beside a charge of +2 isn't settled here either.", "As the Fermi level rises through the gap, the defect's charge seems to go from +3 to 0, then −1, then −2. (+3/0) isn't settled, and came out 0.96 eV above the valence-band top and 2.09 eV below the conduction-band bottom. It takes more than one electron at once (negative U), and there the charge +2 lies 0.07 eV higher and +1 lies 0.27 eV higher. (0/−1) lies 1.19 eV above the valence-band top and 1.86 eV below the conduction-band bottom. (−1/−2) lies 1.37 eV above the valence-band top and 1.68 eV below the conduction-band bottom.", "Counting from the valence-band top, the study from r²SCAN's energies, in HSE06's gap of 2.6 eV, has (+3/0) at 0.54 eV; (0/−1) at 0.76 eV; (−1/−2) at 1.19 eV. That puts (+3/0) 2.01 eV, (0/−1) 1.79 eV and (−1/−2) 1.36 eV below HSE06's conduction-band bottom. Not all of that study's levels are settled.", "At a charge of −2, its 4 nearest N (at first 2.17 Å away) move about 0.25 Å outwards. At a charge of −1, with one unpaired electron and 73% of the atoms' spin on two N, its 4 nearest N (at first 2.17 Å away) move about 0.2 Å outwards. At a charge of 0, with two unpaired electrons and 81% of the atoms' spin on four N, its 4 nearest N (at first 2.17 Å away) move about 0.2 Å outwards. At a charge of +3, with one unpaired electron and 86% of the atoms' spin on two N, one N atom nearby moves 2.2 Å, into the empty site, and then has 1 N at 1.20 Å.", "At a charge of +4, DD-RSH-CAM leaves a force of 4.3 eV/Å, net of any in the perfect cell, on an atom of a localised state that misses being stable by 0.39 eV, so that state might gain up to some tenths of an eV by relaxing.", "The charge −1 is stable by only 0.09 eV, which is within this method's error, so it may not be stable at all."]}, "run_times": {"this_property": ["Our DFT code, r²SCAN DFPT permittivity and Born charges with their ground state (26 atoms, 45 k-points, further k-points of its own for the field's response): 27 s on 16 vCPUs (AMD EPYC).", "Our DFT code, RPA@r²SCAN dielectric matrix at one q-point with its ground state (26 atoms, 2 k-points, 1,909 empty bands, 150 eV screening cutoff): 80 s on 16 vCPUs (AMD EPYC).", "Our DFT code, DD-RSH-CAM single point (26 atoms, 24 k-points): 2.5 min on 16 vCPUs (AMD EPYC).", "Our DFT code, DD-RSH-CAM's screened stand-in single point with band energies (26 atoms, 24 k-points, bands at 3 k-points): 3.7 min on 16 vCPUs (AMD EPYC).", "Our DFT code, r²SCAN single point (26 atoms, 24 k-points): 19 s on 4 vCPUs (AMD EPYC).", "Our DFT code, HSE06 single point with band energies (26 atoms, 24 k-points, bands at 3 k-points): 3.1 min on 16 vCPUs (AMD EPYC).", "Our DFT code, r²SCAN single point with band energies (26 atoms, 63 k-points, bands at 4 k-points): 8 s on 16 vCPUs (AMD EPYC).", "Our DFT code, r²SCAN DFPT Γ-point phonons, permittivity and Born charges with their ground state (26 atoms, 45 k-points, further k-points of its own for the field's response): 74 s on 16 vCPUs (AMD EPYC).", "pydefect, finite-size charge corrections, 39 runs: 2 to 5 s each on 4 vCPUs, summing to 97 s.", "Its runs, timed or not, include those on the perfect crystal, and the semilocal search for the defect's structures."]}}